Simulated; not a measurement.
{"material": "amorphous Bi₃₉Al₂₁W₁₀Te₃₀ oxide", "nominal_atomic_percent": {"Al": 7.5, "Bi": 13.93, "O": 64.29, "Te": 10.71, "W": 3.57}, "how_its_cells_were_made": "The learned potential PET-MAD-S 1.6 cooled 6 melts of about 101 atoms (starting temperature 3600 to 4000 K) at 80 to 88 K/ps, with its pressure corrected to DFT's, to 45% of their starting temperature, and then to 300 K in a few ps. VASP, in r²SCAN+rVV10 without spin, then relaxed each glass's atoms and volume at 0 K. Springs kept the hot anions from pairing. So fast a quench leaves more disorder than a real glass has, and the composition may really crystallise or unmix.", "cell": "Number 3 of 5. One cell's values scatter about the glass's.", "atoms_in_the_cell": {"Al": 8, "Bi": 14, "O": 64, "Te": 11, "W": 3}, "structure": {"method": "A learned potential's quench, last relaxed in r²SCAN+rVV10 by our DFT code.", "cubic_cell_side_angstrom": 11.488, "positions_angstrom": {"Al": [[1.45, 1.84, 0.56], [1.2, 4.53, 2.65], [5.85, 5.14, 8.18], [4.1, 7.38, 6.02], [6.47, 9.28, 5.82], [7.57, 10.92, 1.68], [2.65, 7.45, 3.61], [6.51, 2.59, 1.75]], "Bi": [[4.36, 3.78, 10.74], [9.92, 1.8, 2.37], [9.18, 1.38, 10.53], [6.66, 7.87, 1.84], [5.57, 8.26, 9.09], [1.25, 9.66, 6.34], [4.88, 5.21, 3.01], [11.14, 4.24, 10.88], [10.42, 6.73, 1.41], [8.57, 8.99, 10.72], [1.31, 2.56, 8.66], [9.16, 3.4, 7.44], [9.36, 9.12, 4.24], [8.76, 7.32, 7.5]], "O": [[10.21, 6.95, 3.88], [5.75, 2.07, 6.01], [10.64, 2.52, 9.27], [8.12, 1.49, 7.82], [0.62, 9.53, 0.13], [6.43, 0.89, 1.38], [0.67, 6.45, 11.44], [3.36, 2.02, 0.98], [9.42, 6.35, 10.85], [4.12, 7.87, 2.47], [6.03, 1.57, 10.22], [6.55, 3.53, 8.12], [6.11, 3.93, 0.65], [1.5, 0.61, 10.53], [10.36, 10.97, 9.87], [5.94, 8.97, 4.17], [3.62, 3.37, 7.98], [7.12, 6.31, 8.2], [4.71, 5.65, 6.9], [3.78, 6.27, 4.59], [9.06, 0.39, 1.13], [6.78, 7.87, 11.17], [7.9, 11.06, 3.49], [1.88, 6.25, 2.36], [2.0, 5.16, 6.64], [11.2, 2.88, 6.72], [8.64, 2.94, 5.34], [6.53, 4.89, 4.48], [5.16, 5.4, 9.75], [7.63, 8.86, 8.73], [7.97, 8.37, 5.84], [1.6, 3.16, 10.8], [3.42, 5.24, 0.57], [0.67, 0.31, 6.83], [0.26, 7.27, 8.15], [5.16, 2.88, 2.93], [8.86, 5.46, 6.0], [10.94, 2.06, 0.44], [5.34, 8.41, 6.82], [3.39, 8.75, 4.83], [1.28, 2.76, 2.21], [8.08, 2.89, 2.53], [1.49, 0.27, 1.58], [5.24, 10.37, 9.45], [2.79, 7.5, 7.24], [1.69, 8.77, 2.54], [7.3, 10.73, 11.2], [5.85, 9.87, 1.77], [10.75, 10.39, 2.79], [8.2, 5.8, 1.54], [2.16, 2.35, 5.61], [2.63, 6.71, 9.79], [1.25, 7.41, 4.79], [8.78, 3.64, 11.13], [11.11, 4.74, 1.7], [6.81, 11.0, 6.04], [1.31, 9.76, 8.81], [0.95, 4.72, 8.82], [2.99, 4.08, 3.25], [1.51, 10.95, 4.29], [8.36, 9.13, 1.62], [5.02, 0.09, 4.06], [10.74, 9.28, 5.83], [0.38, 4.67, 4.24]], "Te": [[4.43, 9.73, 3.25], [7.78, 5.25, 11.24], [11.39, 6.19, 5.21], [2.44, 6.86, 0.44], [6.2, 1.66, 7.81], [5.48, 11.46, 11.05], [6.7, 0.78, 4.6], [0.46, 1.63, 5.5], [3.56, 4.13, 6.26], [3.26, 2.2, 2.87], [8.37, 4.55, 4.34]], "W": [[1.02, 10.41, 2.66], [1.73, 6.36, 8.27], [0.6, 10.57, 10.2]]}}, "density": {"method": "The volume that VASP's r²SCAN+rVV10 gave after the learned potential's quench.", "known_error": "It was 4% from the measured density (root mean square) in 45 oxide glasses and dense films.", "g_per_cm3": 6.7}, "thermal_conductivity": {"method": "Calculated by the harmonic theory of Allen and Feldman, in r²SCAN+rVV10 without spin, by our plane-wave PAW DFT code. That relaxed the cell's atoms again at its volume, to 0.003 eV/Å, and found its force constants by perturbation theory, at 500 eV and Γ. They were interpolated to 4×4×4 wavevectors, with the long-ranged forces of the Born charges. A mode's diffusivity sums its couplings to the others by the heat flux, and we gave that sum's delta function a Gaussian's standard deviation of 1 meV, which is four spacings of the lower half of the modes. The modes have Bose–Einstein statistics, and the structure is frozen at every temperature. Anharmonicity, the long free paths of sound waves, any electrons' heat and a film's interfaces are left out.", "known_error": "It usually reads low, and it failed its check on films. For about 55 bulk oxide glasses at room temperature, it gave a median 0.8 of the measured value, and 0.65 to 1.1 for eight in ten. About a quarter of those were measured as diffusivities, which we multiplied by our own heat capacities. For 19 oxide and nitride films the median was 0.8 too, but that range was 0.5 to 1.6, and it predicted the changes between one laboratory's films no better than assuming none. In–Zn and In–Ga–Zn oxides read 0.45 to 0.75, and no oxide of Hf or Zr could be checked. Other temperatures are nearly unchecked, and the cold values can be much lower still, as Si₃N₄'s was at 100 K.", "cautions": ["Some of these results are doubtful; see the notes after them."], "at_300_k_w_per_m_k": 0.531, "along_x_y_and_z_at_300_k_w_per_m_k": [0.469, 0.529, 0.594], "by_temperature_w_per_m_k": {"100 K": 0.293, "150 K": 0.385, "200 K": 0.451, "250 K": 0.498, "300 K": 0.531, "400 K": 0.572, "500 K": 0.595, "600 K": 0.609}, "notes_on_the_results": {"cautions": ["In this cell, some interpolated modes away from Γ are imaginary, and are left out.", "In this cell, halving or doubling the Gaussian changes the value at 100 K by 13%."]}}, "dielectric_response": {"method": "Perturbation theory in r²SCAN+rVV10 by our DFT code, on a shifted 2×2×2 mesh, with the ions' part from the harmonic modes at Γ. One soft mode can dominate that part in a cell.", "known_error": "These weren't themselves checked against measurements. In 356 oxide cells both constants were a median 2% above those of a method in VASP, whose static constant erred by about 25% against measured oxides. That one was 1.6 to 1.8 times too high for five of nine films with much La or Zr, and only 0.4 to 0.6 of the four highest measured constants, those of Nb₂O₅, SrTa₂O₆, LaLuO₃ and a bismuth borate.", "electronic_dielectric_constant": 4.46, "static_dielectric_constant": 22.7, "mean_born_charges_e": {"Al": 3.17, "Bi": 4.15, "O": -2.24, "Te": 4.13, "W": 4.8}}, "notes_on_the_results": {"remarks": ["One melt gave no relaxation. The relaxation stalled."]}, "run_times": ["r²SCAN+rVV10 relaxation, perturbation theory with a field and Allen–Feldman sums in our DFT code (100 atoms): 751 s on 16 vCPUs (AMD EPYC)."]}